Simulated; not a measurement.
{"formula": "Ba2CaCuSb2F14", "space_group": "C2/c", "property": "electric field gradients and quadrupole couplings", "method": {"name": "r²SCAN+U (U = 3 eV on Cu)", "program": "dft", "known_error": "In our tests on 74 crystals, none a known magnet or with a U, 83 quadrupole couplings lay typically 10% from the measured ones, but small ones can be far off, and in four salts with nearly degenerate d orbitals Fe's Mössbauer splittings were mostly 1.6 to 3 times too large."}, "notes": ["The gradients are for atoms at rest. Vzz is the tensor's principal value of largest size. A coupling is the size of eQVzz/h, for the isotope's tabulated quadrupole moment Q (Stone, IAEA, INDC(NDS)-0833, 2021). A site's number counts its element's sites in the structure's order.", "Spin–orbit coupling is left out, which can move the gradients at and beside Sb. In our tests it moved some heavy elements' by next to nothing, and Bi's in Bi₂Se₃ by over half.", "The gradients are those of the magnetic state, whose order, uneven filling of the orbitals or slight distortion can give a site a gradient or an asymmetry that the structure's symmetry forbids. Where it makes a site's atoms differ, the largest is given. An NQR line leaves out the hyperfine field of that order, which would split it.", "The remaining notes are on the crystal's structure and ground state.", "In our tests on five chlorides and bromides, the gap in r²SCAN with a U was up to 1.5 eV too narrow. We have tested no fluoride, whose gap may be several eV too narrow.", "r²SCAN+U can choose the wrong magnetic order, or give one to a crystal that really has none."], "caution": "The crystal's structure or ground state is in some doubt; see the notes after the results.", "structure": {"cell": {"a": 14.21, "b": 5.315, "c": 16.442, "beta": 92.94}, "sites": [["Ba", "8f", 0.1721, 0.4232, 0.1199], ["Ca", "4e", 0, 0.9539, 0.25], ["Cu", "4a", 0, 0, 0], ["Sb", "8f", 0.1217, 0.4607, 0.3748], ["F", "8f", 0.0096, 0.3878, 0.6678], ["F", "8f", 0.0244, 0.1036, 0.113], ["F", "8f", 0.0718, 0.2909, 0.5194], ["F", "8f", 0.1189, 0.2452, 0.2615], ["F", "8f", 0.1531, 0.2335, 0.9554], ["F", "8f", 0.1549, 0.2663, 0.7954], ["F", "8f", 0.2294, 0.0781, 0.626]], "relaxed_in": "r²SCAN+U (U = 3 eV on Cu)", "starting_structure": "a calculated one from the Materials Project"}, "values": {"sites": {"Ba": {"Vzz_1e21_V_per_m2": -8.77, "asymmetry": 0.75, "isotope": "137Ba", "quadrupole_coupling_size_MHz": 50.1, "highest_NQR_line_MHz": 27.3}, "Ca": {"Vzz_1e21_V_per_m2": -2.33, "asymmetry": 0.69, "isotope": "43Ca", "quadrupole_coupling_size_MHz": 2.3, "highest_NQR_line_MHz": 0.467}, "Cu": {"Vzz_1e21_V_per_m2": -16.7, "asymmetry": 0.11, "Vzz_axis": "at 90° to its shortest bond (to F)", "isotope": "63Cu", "quadrupole_coupling_size_MHz": 88.9, "highest_NQR_line_MHz": 44.5}, "Sb": {"Vzz_1e21_V_per_m2": -19.5, "asymmetry": 0.22, "isotope": "121Sb", "quadrupole_coupling_size_MHz": 256, "highest_NQR_line_MHz": 76.1}, "F1": {"Vzz_1e21_V_per_m2": 8.07, "asymmetry": 0.42}, "F2": {"Vzz_1e21_V_per_m2": 7.95, "asymmetry": 0.4}, "F3": {"Vzz_1e21_V_per_m2": 10.1, "asymmetry": 0.09}, "F4": {"Vzz_1e21_V_per_m2": 5.56, "asymmetry": 0.52}, "F5": {"Vzz_1e21_V_per_m2": 6.61, "asymmetry": 0.21}, "F6": {"Vzz_1e21_V_per_m2": 9.83, "asymmetry": 0.1}, "F7": {"Vzz_1e21_V_per_m2": 5.83, "asymmetry": 0.54}}}, "ground_state": {"method": "r²SCAN+U", "program": "dft", "energy_above_hull_meV_per_atom": 68, "magnetic_order": "ferromagnetic", "kind_of_order_is_decided_in_this_method": false}, "notes_on_the_results": {"notes": ["Among the atoms of Cu, Vzz lies along 2 different directions.", "By Löwdin's projections, Cu's d orbitals hold 9.17 electrons, and dxy + dx²−y² − (dxz + dyz)/2 − dz² is −0.74, with z along the axis of Vzz. These counts move charge from anions to cations, so they compare only between sites with like neighbours, and to about 0.03 electron. A positive imbalance makes Vzz more positive, but uneven p orbitals, which aren't counted, often outweigh it.", "The remaining notes are on the crystal's structure and ground state.", "The crystal's relaxation moved far from the starting structure.", "The magnetic order is undecided, since the lowest states are too close to rank with confidence.", "The electrons with a U may settle in several states, and this is the lowest that a search found in this cell."]}, "run_times": {"this_property": ["r²SCAN+U single point with electric field gradients (40 atoms, 80 k-points, spin-polarised): 1.9 min on 16 vCPUs (AMD EPYC).", "r²SCAN+U single point (40 atoms, 80 k-points, spin-polarised): 2.5 min on 16 vCPUs (AMD EPYC).", "Together these used 69 vCPU-minutes."]}}